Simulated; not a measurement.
{"formula": "Hf6TaSn", "space_group": "Pm-3", "property": "plasma frequency and Fermi velocity", "method": {"name": "r²SCAN", "program": "The DFT code and BoltzTraP2 26.3.1", "known_error": "In our tests on 28 metals, its plasma frequencies missed the measured ones by 13% in the median and were mostly too high, most of all in the magnets Fe and FeSn, at 1.7 and 2.6 times the measured."}, "notes": ["BoltzTraP2 interpolated the bands from 498 irreducible k-points. The sums over the Fermi surface are at 300 K, without spin–orbit coupling. The plasma frequency is Drude's, unscreened. All electrons are taken to have one mean free path λ, which isn't calculated. Correlations that make electrons heavier are left out."], "structure": {"cell": {"a": 5.562}, "sites": [["Hf", "6f", 0.2448, 0, 0.5], ["Ta", "1a", 0, 0, 0], ["Sn", "1b", 0.5, 0.5, 0.5]], "relaxed_in": "r²SCAN", "starting_structure": "a calculated one from the Alexandria database"}, "values": {"plasma_frequency_eV": 3.25, "rms_fermi_velocity_1e5_m_per_s": 2.78, "resistivity_times_mean_free_path_1e-16_ohm_m2": 13.9}, "ground_state": {"method": "r²SCAN", "program": "dft", "energy_above_hull_meV_per_atom": 89, "magnetic_order": "none"}, "notes_on_the_results": {"notes": ["On their own k-mesh, these sums have 1.12 states per eV and atom at the Fermi level."]}, "run_times": {"this_property": ["r²SCAN single point with band energies, 2 runs (8 atoms, 250 k-points): 16 s (bands at 35 k-points) and 24 s (bands at 88 k-points) on 4 vCPUs (Intel Xeon).", "r²SCAN single point with band energies, 5 runs (8 atoms, 250 k-points): from 15 s (bands at 195 k-points) to 31 s (bands at 320 k-points) on 16 vCPUs (Intel Xeon), summing to 94 s.", "BoltzTraP2, band interpolation and Boltzmann transport, 4 runs (8 atoms, 8 bands): from 4 s (35 irreducible k-points) to 6 s (498 irreducible k-points) on 4 vCPUs (AMD EPYC), summing to 20 s.", "Together these used 29 vCPU-minutes."]}}